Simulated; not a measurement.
{"formula": "RbAmS4", "space_group": "P4/nbm", "property": "plasma frequency and Fermi velocity", "method": {"name": "r²SCAN+rVV10", "program": "The DFT code and BoltzTraP2 26.3.1", "known_error": "In our tests on 28 metals, its plasma frequencies missed the measured ones by 13% in the median and were mostly too high, most of all in the magnets Fe and FeSn, at 1.7 and 2.6 times the measured."}, "notes": ["BoltzTraP2 interpolated the bands from 1152 irreducible k-points. The sums over the Fermi surface are at 300 K, without spin–orbit coupling. The plasma frequency is Drude's, unscreened. All electrons are taken to have one mean free path λ, which isn't calculated. Correlations that make electrons heavier are left out.", "In reality an actinide's 5f bands are much changed by spin–orbit coupling and by correlation, which are left out, so these figures are only a rough guide wherever those bands reach the Fermi level.", "These are the figures of the magnetic order that is given, and can change much with that order.", "The remaining notes are on the crystal's structure and ground state.", "Nearly all the compounds of Am from which the hull is built are copies of like elements' compounds, so a missing competing phase is likelier than usual.", "A partly filled 5f shell has several states in r²SCAN, and a calculation can end in one that is up to 0.1 eV per atom above the lowest, with another gap and another ranking of the magnetic orders. In our tests against measurement, r²SCAN bound trivalent americium too weakly, by about 0.8 eV for each Am atom, and tetravalent by 0.4. So it can make americium divalent where it really isn't.", "The ground state's moments on americium are the spins alone, without the orbital moments that spin–orbit coupling brings. In trivalent americium, the usual kind, the orbital moment cancels the spin, so americium may really have no moment.", "r²SCAN puts the filled 5f levels of americium too high and the empty ones too low, which can close a gap, and then makes its magnetic order unreliable.", "The ground state's two gaps alone don't show whether spin–orbit coupling has inverted the bands.", "r²SCAN+rVV10 can give a metal moments that are too large, or that the real one lacks, and can choose the wrong order."], "caution": "Some of these results are doubtful; see the notes after them.", "structure": {"origin_choice": 2, "cell": {"a": 5.97, "c": 8.266}, "sites": [["Rb", "2a", 0.25, 0.25, 0], ["Am", "2b", 0.25, 0.25, 0.5], ["S", "8m", 0.1261, 0.8739, 0.2971]], "relaxed_in": "r²SCAN+rVV10", "starting_structure": "a guess, made by putting other elements into another crystal's structure, with its cell estimated from like compounds, by learned potentials and a fit to DFT's volumes"}, "values": {"plasma_frequency_eV": 0.71, "rms_fermi_velocity_1e5_m_per_s": 0.99, "resistivity_times_mean_free_path_1e-16_ohm_m2": 115, "lowest_plasma_frequency_eV": 0.08, "highest_plasma_frequency_eV": 0.87, "resistivity_times_mean_free_path_along_best_axis_1e-16_ohm_m2": 77.9, "resistivity_times_mean_free_path_along_worst_axis_1e-16_ohm_m2": null, "spin_polarisation_of_current_percent": 100}, "ground_state": {"method": "r²SCAN+rVV10", "program": "dft", "energy_above_hull_meV_per_atom": 2, "magnetic_order": "ferromagnetic", "kind_of_order_is_decided_in_this_method": false}, "notes_on_the_results": {"notes": ["The plasma frequency is 0.87 eV in the ab plane and 0.08 along c, with a root mean square of 0.71.", "The resistivity times λ is 77.9 × 10⁻¹⁶ Ω m² in the ab plane and 3200 along c, with a harmonic mean of 115. A product of over 999 isn't given as a value, since it is only rough, and the k-mesh's noise can make it far too low.", "The mean plasma frequency is 0.71 eV for the majority spin and 0.01 eV for the minority spin, which add in squares. In these sums the two spins have 0.48 and 0.00 states per eV and atom. With one relaxation time, the current's spin polarisation is 100%, in favour of the majority spin.", "A plasma frequency under 0.2 eV may be mostly the k-mesh's noise.", "The remaining notes are on the crystal's structure and ground state.", "The magnetic order is undecided, since the lowest states are too close to rank with confidence."]}, "run_times": {"this_property": ["r²SCAN+rVV10 single point with band energies, 10 runs (12 atoms, 288 k-points, spin-polarised): from 38 s (bands at 39 k-points) to 2.3 min (bands at 576 k-points) on 16 vCPUs, summing to 14 min.", "BoltzTraP2, band interpolation and Boltzmann transport, 5 runs (12 atoms, 9 bands): from 3 s (39 irreducible k-points) to 15 s (1,152 irreducible k-points) on 4 vCPUs (AMD EPYC), summing to 30 s.", "Together these used 3.7 vCPU-hours."]}}